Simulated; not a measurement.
{"formula": "WMoRhPt", "space_group": "Pmmm", "property": "optical response and colour of a metal", "method": {"name": "r²SCAN", "program": "dft", "known_error": "In our tests on 21 metals, its reflectance near 633 nm missed the measured one by 4 percentage points in the median, but by 19 to 28 in copper, TiN and AuAl₂, and in an earlier test by 38 in VN."}, "notes": ["The spectrum is that of independent particles, without local fields or spin–orbit coupling. The free electrons' damping isn't calculated, but taken as 0.1 eV. The transitions between bands are smeared by 0.1 eV, and their lifetimes, which would smooth peaks and dips, are left out.", "A reflectance is a flat surface's at normal incidence, and the colour is that of its mirror reflection in daylight. They and ε are means over polarisations. The film is free-standing and has that mean ε, and the sunlight is AM1.5G. The sphere is far smaller than the wavelength, and a value for a range is a mean over photon energy.", "The lowest plasmon is taken as the first energy at which ε₁ rises through zero with an ε₂ under 2, or under 5 if that zero is sharp. The strongest peak of energy loss can lie far higher. Over 8 eV ε₁ often grazes zero, so the plasmon can be many eV wide, and another zero could have counted. Its energy hasn't been tested against measurement."], "structure": {"cell": {"a": 3.839, "b": 3.843, "c": 4.03}, "sites": [["W", "1a", 0, 0, 0], ["Mo", "1f", 0.5, 0.5, 0], ["Rh", "1d", 0.5, 0, 0.5], ["Pt", "1g", 0, 0.5, 0.5]], "relaxed_in": "r²SCAN", "starting_structure": "a calculated one from the Alexandria database"}, "values": {"unscreened_plasma_energy_of_free_electrons_eV": 6.31, "least_unscreened_plasma_energy_over_polarisations_eV": 5.21, "polarisation_of_plasmon_and_onset": "along a", "lowest_plasmon_eV": 13.6, "interband_onset_eV": null, "reflectance_percent": {"450 nm": 61, "550 nm": 63, "633 nm": 63, "650 nm": 63}, "permittivity_at_633_nm": {"ε1": -0.91, "ε2": 37}, "interband_ε2": {"0.5 eV": 44, "0.75 eV": 38, "1 eV": 35, "1.25 eV": 40, "1.5 eV": 45, "2 eV": 36, "3 eV": 27, "5 eV": 13}, "plasmonic_quality_−ε1/ε2_at_633_nm": 0.02, "colour_CIELAB": {"L*": 83, "a*": -1, "b*": 1, "C*": 1}, "sunlight_absorbed_by_an_opaque_piece_percent": 34, "daylight_through_a_10_nm_film_percent": 11, "width_of_hyperbolic_range_eV": 0.0, "absorption_of_a_small_sphere_in_water_um2_per_um3": {"400 to 700 nm": 8.3, "700 to 1350 nm": 3.3}, "mean_interband_ε2_from_800_to_2500_nm": 39}, "ground_state": {"method": "r²SCAN", "program": "dft", "energy_above_hull_meV_per_atom": 41, "magnetic_order": "none"}, "notes_on_the_results": {"notes": ["The free electrons' plasma energy is 6.31 eV (6.8 along a, 6.8 along b and 5.2 along c). The plasmon is given for light polarised along a, where the crystal conducts best. That polarisation's ε₁ first rises through zero at 1.08 eV, but with an ε₂ of 39 that is too damped to count as a plasmon. The lowest zero that is sharp, or has little loss, is the plasmon at 13.60 eV.", "Up to 8 eV, the mean ε₂ of the transitions between bands has a local peak of 45 at 1.6 eV. For light polarised along a, the ε₂ of the transitions between bands is already over 1 at 0.3 eV, the lowest energy that is looked at, so no onset is given. A clear window, in which it stays under 1 just above the plasmon, is looked for only where the plasmon lies under 5 eV.", "At 633 nm, by axis, ε is −1.8 + 40i along a, −4.6 + 42i along b and 3.6 + 28i along c. Depending on the polarisation, it reflects 65% along a, 66% along b and 57% along c, a contrast of 10 points by the unrounded values.", "The absorption of a small sphere of it in water has no strong, clear peak between 0.5 and 5 eV, but rises to 38 μm² per μm³ by 5 eV. The sphere's plasmon needs ε₁ near −3.5 and a small ε₂.", "From 1.66 eV to 3.07 eV, ε₁ is negative for one polarisation and positive for another, and that is the widest of several such stretches. But to count as hyperbolic it has to be larger in size than ε₂ in both, and no such range is 0.05 eV wide. Within that stretch it comes nearest at 2.60 eV, where ε is −8.5 + 32i along a, −9.6 + 32i along b and 3.7 + 25i along c."]}, "run_times": {"this_property": ["r²SCAN single point with independent-particle optics (4 atoms, 972 k-points, 486-point k-mesh for the optics, 71 bands, k·p interpolation between the k-points): 52 s on 4 vCPUs (AMD EPYC)."]}}